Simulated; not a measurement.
{"material": "amorphous SiO₂/largely crystalline HfO₂ with an oxide layer of 75% Sc and 25% Ag", "family": "dipole layers between amorphous silica and largely crystalline hafnia", "design": {"dopant": "Sc", "codopant": "Ag", "share": 25}, "added_cations_1e14_per_cm2": {"Ag": 1.81, "Sc": 5.44}, "method": "Learned potentials made this structure. NEP89 quenched the two films, and PET-MAD relaxed them, and then, with every mass set to 25 u, melted the middle of the stack at 5000 K, held it at 3200 K for 4.5 ps, cooled it to 1400 K in 9 ps and then to 100 K, and relaxed it. r²SCAN at 500 eV (PAW, Γ point, dipole correction) then relaxed it for up to 12 steps, towards 0.12 eV/Å. Atoms tagged 0 stayed where the potentials put them, and those tagged 2 moved as one body. The undoped stacks' and crystalline oxides' values were calculated beforehand in the DFT code, with the same PAW files. A threshold shift is the vacuum step of a blank, which is the same stack with a layer of HfO₂, less this stack's.", "check_against_measurements": "This method missed its check: for six elements, differences between mean shifts were 0.32 V off, where 0.25 was allowed and predicting no change gives 0.44. That supports a large change's direction, and not its size. The other quantities are unchecked. No measured shift was compared for Ag. Measured with Sc alone, in other stacks: −0.05 V for a whole film of its oxide, with fixed charge taken out (Adachi et al., ECS Transactions 11(4), 157, 2007).", "limits": "There is no silicon channel, gate metal or fixed charge, and the layer was put at the interface by hand. The potentials have no explicit long-range electrostatics. PET-MAD's energies favour large dipoles more than r²SCAN's do, so it probably exaggerates differences between layers. The slab's free faces can set its gap. The melt's height is fixed by an assumed volume for each oxide, which the added thickness mostly repeats.", "note": "This is one small glass. Its step scatters from glass to glass by 0.6 to 1.2 V, depending on the layer, so only the mean of many is a prediction. A state's shares are as the DFT code divides it among the atoms, and another division would give other shares.", "zero_of_the_shifts": "The blank only adds HfO₂ to HfO₂, which should shift nothing, yet its vacuum step lies 0.26 ± 0.05 V from that of the stack with no layer, for an unknown cause. So the zero of these shifts is unsure by about that much, and those from the blank were mostly more negative than the measured ones.", "threshold_shift_of_all_cells_V": {"mean": -0.388, "standard_error": 0.074, "cells": 125, "mean_from_the_stack_with_no_layer": -0.122}, "r2SCAN": {"vacuum_step_hafnia_less_silica_eV": -2.447, "slab_gap_eV": 2.272, "highest_filled_state_shares": {"Si": 0.03, "O": 0.43, "Hf": 0.01, "Ag": 0.54, "Sc": 0.0}, "lowest_empty_state_shares": {"Si": 0.0, "O": 0.4, "Hf": 0.53, "Ag": 0.06, "Sc": 0.0}, "threshold_shift_V": 0.425, "largest_force_left_eV_per_angstrom": 0.081, "dopants": {"Ag": {"effective_coordination_number": 3.21, "oxygen_bond_angstrom": 2.254, "share_of_its_oxygens_on_Si": 0.33, "share_of_its_oxygens_on_Hf": 0.89}, "Sc": {"effective_coordination_number": 4.9, "oxygen_bond_angstrom": 2.077, "share_of_its_oxygens_on_Si": 0.39, "share_of_its_oxygens_on_Hf": 0.65}}, "Si_O_Si_bridges": 42, "oxygens_on_one_Si": 12, "O_O_bonds": 0}, "structure_from_the_learned_potentials": {"cell_angstrom": [10.5, 10.5, 29.0], "elements": "Si O Si O Si O Si Si O O O Si O Si O O O Si O O O O Si O Si O O O O Si O O O O O O Si Si Si Si Si O O O O O Si O O O O O O O O O Si O O O Si Si O O O Si O Si O O Si Si O O Hf Hf O O Hf O Hf O O O O Hf Hf O Hf O Hf O O Hf O O O O O Hf O Hf O O O O Hf O O O O Hf O O Hf O O Hf Hf O O Hf O Hf Hf O Hf O O O Hf O O O Hf O O O O O O Hf Hf O O O O O O O Ag Sc Sc O Sc Sc O Sc O Ag O Sc", "tags": "010100001111110111111101100110010010111010000111100000100001010011010010121221122121122112221112211121211111221211112211122212121221221222121222111111111111111111", "positions_angstrom": [[3.743, 9.258, 7.48], [10.004, 3.718, 12.528], [0.996, 9.025, 6.638], [3.465, 1.412, 10.678], [5.669, 6.847, 7.646], [3.729, 0.395, 7.694], [1.188, 6.043, 6.319], [9.689, 3.949, 6.088], [7.892, 9.089, 12.927], [1.929, 0.808, 12.704], [8.603, 3.042, 14.926], [8.709, 1.274, 9.56], [1.41, 7.607, 10.529], [10.245, 3.291, 11.009], [6.398, 7.084, 9.071], [7.066, 4.866, 10.475], [10.178, 1.057, 16.054], [6.153, 4.314, 11.712], [0.165, 4.591, 10.144], [8.756, 0.136, 10.778], [5.851, 7.644, 13.266], [9.926, 0.196, 13.264], [3.985, 4.706, 6.44], [7.33, 0.987, 12.939], [1.01, 10.234, 13.496], [5.349, 4.508, 5.515], [6.988, 3.467, 7.348], [8.885, 2.663, 10.362], [0.866, 2.152, 10.775], [10.188, 5.199, 8.753], [9.614, 4.097, 7.715], [1.2, 6.23, 12.89], [8.946, 6.193, 9.038], [3.477, 3.138, 6.679], [3.407, 7.542, 12.295], [4.702, 2.614, 8.761], [4.478, 6.621, 13.093], [7.456, 7.514, 12.805], [4.129, 2.848, 10.257], [4.295, 1.884, 7.376], [8.861, 0.102, 16.228], [2.595, 9.152, 6.331], [4.532, 5.652, 7.691], [8.241, 4.316, 5.382], [0.747, 9.041, 8.249], [3.152, 4.068, 10.42], [1.779, 7.507, 12.111], [7.826, 7.113, 11.307], [8.144, 6.69, 14.01], [8.18, 1.117, 6.344], [0.695, 7.567, 5.972], [9.844, 1.242, 8.354], [0.072, 10.287, 6.15], [0.232, 5.026, 5.502], [1.577, 10.17, 10.374], [2.716, 5.594, 5.915], [6.854, 4.629, 6.197], [5.634, 1.477, 6.564], [7.288, 1.22, 8.755], [7.476, 0.468, 15.492], [9.772, 1.103, 6.702], [8.534, 0.059, 12.399], [5.046, 8.304, 7.143], [3.22, 8.6, 8.873], [5.125, 5.501, 12.128], [7.567, 6.299, 9.905], [6.85, 6.189, 6.707], [1.739, 8.828, 9.512], [0.929, 5.877, 7.93], [10.278, 2.436, 5.904], [1.978, 1.04, 11.1], [7.044, 1.832, 7.259], [2.289, 2.039, 16.594], [3.164, 3.198, 21.605], [3.344, 3.552, 15.92], [1.915, 6.69, 23.191], [6.018, 4.945, 23.615], [2.098, 5.01, 16.711], [3.043, 10.419, 19.38], [0.769, 4.941, 23.618], [1.916, 3.192, 23.191], [4.344, 1.383, 19.925], [8.414, 3.192, 21.606], [2.036, 4.704, 19.423], [1.101, 8.77, 12.862], [9.827, 8.44, 22.087], [7.166, 3.193, 23.192], [1.906, 3.726, 14.48], [3.377, 3.211, 19.476], [0.771, 8.441, 23.612], [4.578, 8.444, 22.087], [5.693, 10.194, 21.802], [1.92, 1.715, 19.318], [5.789, 5.225, 18.028], [6.91, 7.165, 18.279], [0.771, 1.443, 23.614], [8.412, 6.696, 21.605], [7.216, 4.855, 19.316], [1.295, 7.586, 15.845], [1.581, 5.88, 14.857], [3.212, 4.946, 23.563], [8.46, 6.459, 19.484], [0.441, 6.689, 21.802], [9.663, 1.245, 19.927], [6.306, 8.417, 16.101], [3.959, 8.53, 19.78], [8.265, 10.127, 19.587], [1.375, 7.133, 18.685], [0.443, 3.193, 21.801], [3.162, 10.192, 21.604], [4.437, 3.671, 17.742], [9.828, 4.941, 22.088], [9.858, 5.129, 19.904], [4.666, 2.168, 15.195], [3.399, 0.458, 15.677], [3.934, 10.081, 17.489], [8.463, 1.446, 23.563], [1.914, 10.191, 23.188], [0.369, 8.268, 17.344], [1.207, 9.966, 18.245], [9.199, 8.995, 16.228], [9.828, 1.443, 22.088], [6.02, 1.443, 23.617], [7.164, 6.694, 23.19], [5.394, 8.549, 17.909], [3.213, 8.443, 23.562], [3.071, 6.531, 19.493], [3.212, 1.445, 23.556], [9.285, 8.448, 19.799], [8.46, 4.944, 23.56], [4.578, 4.944, 22.088], [4.488, 4.982, 19.98], [8.463, 8.443, 23.563], [8.412, 10.194, 21.606], [0.268, 1.379, 18.16], [5.692, 3.193, 21.803], [3.163, 6.693, 21.605], [6.021, 8.446, 23.614], [6.456, 9.75, 19.056], [0.439, 10.192, 21.802], [4.356, 6.733, 17.926], [4.58, 1.443, 22.086], [7.166, 10.193, 23.192], [5.692, 6.695, 21.8], [9.479, 6.645, 17.628], [6.979, 3.965, 13.073], [6.765, 5.324, 16.333], [3.745, 5.981, 14.401], [5.435, 2.966, 11.25], [10.416, 3.263, 17.554], [2.453, 3.974, 12.386], [0.546, 5.128, 18.15], [0.08, 3.058, 15.489], [8.771, 0.439, 17.838], [6.881, 2.288, 14.354], [6.32, 9.562, 14.443], [1.668, 10.28, 14.97], [7.826, 6.967, 16.219], [4.536, 10.047, 14.413], [8.364, 3.017, 19.254], [10.229, 5.093, 15.196], [8.818, 4.677, 13.76]]}, "structure_after_r2SCAN": {"cell_angstrom": [10.5, 10.5, 29.0], "elements": "Si O Si O Si O Si Si O O O Si O Si O O O Si O O O O Si O Si O O O O Si O O O O O O Si Si Si Si Si O O O O O Si O O O O O O O O O Si O O O Si Si O O O Si O Si O O Si Si O O Hf Hf O O Hf O Hf O O O O Hf Hf O Hf O Hf O O Hf O O O O O Hf O Hf O O O O Hf O O O O Hf O O Hf O O Hf Hf O O Hf O Hf Hf O Hf O O O Hf O O O Hf O O O O O O Hf Hf O O O O O O O Ag Sc Sc O Sc Sc O Sc O Ag O Sc", "tags": "010100001111110111111101100110010010111010000111100000100001010011010010121221122121122112221112211121211111221211112211122212121221221222121222111111111111111111", "positions_angstrom": [[3.743, 9.258, 7.48], [10.042, 3.738, 12.552], [0.996, 9.025, 6.638], [3.484, 1.448, 10.666], [5.669, 6.847, 7.646], [3.729, 0.395, 7.694], [1.188, 6.043, 6.319], [9.689, 3.949, 6.088], [7.962, 9.162, 12.816], [1.994, 0.871, 12.701], [8.633, 3.256, 14.892], [8.715, 1.305, 9.543], [1.404, 7.651, 10.51], [10.252, 3.304, 11.023], [6.398, 7.084, 9.071], [7.074, 4.851, 10.385], [10.363, 1.292, 15.858], [6.168, 4.375, 11.647], [0.162, 4.601, 10.152], [8.829, 0.154, 10.734], [5.907, 7.738, 13.196], [9.995, 0.24, 13.244], [3.985, 4.706, 6.44], [7.418, 1.044, 12.901], [1.086, 10.3, 13.501], [5.349, 4.508, 5.515], [6.988, 3.467, 7.348], [8.886, 2.679, 10.382], [0.865, 2.162, 10.783], [10.188, 5.199, 8.753], [9.614, 4.097, 7.715], [1.249, 6.299, 12.81], [8.946, 6.193, 9.038], [3.477, 3.138, 6.679], [3.457, 7.633, 12.244], [4.702, 2.614, 8.761], [4.556, 6.713, 13.006], [7.497, 7.602, 12.736], [4.139, 2.882, 10.244], [4.295, 1.884, 7.376], [9.029, 0.376, 16.113], [2.595, 9.152, 6.331], [4.532, 5.652, 7.691], [8.241, 4.316, 5.382], [0.747, 9.041, 8.249], [3.168, 4.112, 10.34], [1.83, 7.588, 12.066], [7.853, 7.091, 11.279], [8.25, 6.849, 13.941], [8.18, 1.117, 6.344], [0.695, 7.567, 5.972], [9.844, 1.242, 8.354], [0.072, 10.287, 6.15], [0.232, 5.026, 5.502], [1.608, 10.204, 10.369], [2.716, 5.594, 5.915], [6.854, 4.629, 6.197], [5.634, 1.477, 6.564], [7.288, 1.22, 8.755], [7.61, 0.674, 15.421], [9.772, 1.103, 6.702], [8.625, 0.124, 12.347], [5.046, 8.304, 7.143], [3.22, 8.6, 8.873], [5.174, 5.604, 12.015], [7.57, 6.298, 9.873], [6.85, 6.189, 6.707], [1.746, 8.865, 9.5], [0.929, 5.877, 7.93], [10.278, 2.436, 5.904], [2.004, 1.077, 11.089], [7.044, 1.832, 7.259], [2.506, 2.236, 16.48], [3.459, 3.505, 21.418], [3.525, 3.77, 15.749], [2.21, 6.997, 23.005], [6.313, 5.252, 23.429], [2.311, 5.229, 16.587], [3.326, 10.716, 19.206], [1.063, 5.248, 23.431], [2.21, 3.5, 23.005], [4.629, 1.687, 19.742], [8.708, 3.499, 21.419], [2.302, 4.996, 19.274], [1.179, 8.836, 12.865], [10.122, 8.747, 21.901], [7.46, 3.5, 23.005], [1.99, 3.886, 14.408], [3.634, 3.502, 19.291], [1.066, 8.748, 23.425], [4.872, 8.752, 21.9], [5.987, 10.501, 21.615], [2.199, 2.004, 19.157], [6.032, 5.497, 17.868], [7.142, 7.418, 18.138], [1.065, 1.75, 23.428], [8.707, 7.003, 21.418], [7.475, 5.124, 19.152], [1.445, 7.763, 15.728], [1.679, 6.046, 14.769], [3.506, 5.253, 23.377], [8.713, 6.731, 19.31], [0.736, 6.996, 21.615], [9.977, 1.532, 19.762], [6.54, 8.643, 15.938], [4.252, 8.819, 19.621], [8.553, 10.418, 19.408], [1.636, 7.415, 18.531], [0.738, 3.5, 21.615], [3.457, 10.499, 21.417], [4.657, 3.949, 17.544], [10.123, 5.248, 21.902], [10.113, 5.41, 19.75], [4.834, 2.359, 15.044], [3.536, 0.647, 15.542], [4.201, 10.344, 17.328], [8.757, 1.753, 23.376], [2.209, 10.498, 23.002], [0.605, 8.544, 17.221], [1.492, 10.24, 18.09], [9.386, 9.273, 16.189], [10.123, 1.75, 21.901], [6.315, 1.75, 23.43], [7.459, 7.001, 23.004], [5.66, 8.822, 17.739], [3.507, 8.75, 23.375], [3.335, 6.823, 19.308], [3.507, 1.752, 23.37], [9.578, 8.743, 19.597], [8.754, 5.251, 23.373], [4.872, 5.251, 21.902], [4.766, 5.274, 19.797], [8.758, 8.75, 23.377], [8.707, 10.501, 21.42], [0.563, 1.659, 17.972], [5.986, 3.5, 21.616], [3.458, 7.0, 21.418], [6.316, 8.753, 23.428], [6.756, 10.006, 18.876], [0.734, 10.499, 21.615], [4.602, 7.015, 17.743], [4.875, 1.75, 21.899], [7.461, 10.5, 23.006], [5.986, 7.002, 21.614], [9.727, 6.899, 17.49], [7.033, 4.096, 13.0], [7.024, 5.569, 16.198], [3.865, 6.041, 14.321], [5.424, 3.019, 11.266], [10.66, 3.521, 17.383], [2.47, 4.111, 12.294], [0.789, 5.379, 17.998], [0.156, 3.265, 15.296], [8.991, 0.829, 17.697], [6.956, 2.437, 14.281], [6.458, 9.787, 14.282], [1.784, 10.355, 14.966], [8.07, 7.218, 16.085], [4.658, 10.224, 14.286], [8.572, 3.26, 19.041], [10.322, 5.298, 15.098], [8.857, 4.843, 13.698]]}, "run_times": ["melt and quench of 2 cells with the learned potential PET-MAD, 64 runs (162 atoms): 1,986 to 4,595 s each on 4 vCPUs (AMD EPYC, Intel Xeon).", "r²SCAN relaxation, 125 runs (162 atoms): 136 to 668 s each on 16 vCPUs (AMD EPYC, Intel Xeon).", "HSE06 single point, 4 runs (162 atoms): 524 to 683 s each on 16 vCPUs (AMD EPYC)."]}